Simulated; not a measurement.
{"formula": "KMnF4", "space_group": "P2_1/c", "property": "band gap and magnetic moments under pressure", "method": {"name": "r²SCAN+U (U = 1.7 eV on Mn), from cells of slightly less and more volume with the shape and atoms relaxed, at 0 K", "program": "dft", "known_error": "In our tests of r²SCAN on nine mostly stiff crystals without moments, the gap's dE/d ln V was on average 1.0 eV from the measured one and its dE/dP 7 meV per GPa, though a soft crystal's error per GPa can be many times that, and those tests say nothing of a magnet's slopes."}, "notes": ["The remaining notes are on the crystal's structure and ground state.", "In our tests on five chlorides and bromides, the gap in r²SCAN with a U was up to 1.5 eV too narrow. We have tested no fluoride, whose gap may be several eV too narrow.", "r²SCAN+U can choose the wrong magnetic order, or give one to a crystal that really has none."], "caution": "The crystal's structure or ground state is in some doubt; see the notes after the results.", "structure": {"cell": {"a": 5.753, "b": 7.673, "c": 7.731, "beta": 90.62}, "sites": [["K", "4e", 0.4867, 0.1932, 0.2466], ["Mn", "2a", 0, 0, 0], ["Mn", "2c", 0, 0, 0.5], ["F", "4e", 0.0978, 0.5205, 0.2332], ["F", "4e", 0.1214, 0.2305, 0.0018], ["F", "4e", 0.2907, 0.5624, 0.9338], ["F", "4e", 0.2896, 0.5785, 0.5555]], "relaxed_in": "r²SCAN+U (U = 1.7 eV on Mn)", "starting_structure": "a measured one from the Crystallography Open Database"}, "values": {"gap_slope_with_pressure_meV_per_GPa": -81.1, "gap_slope_with_log_volume_eV": 3.38, "least_direct_gap_slope_with_log_volume_eV": 3.28, "log_moment_slope_with_log_volume": 0.04, "hydrostatic_bulk_modulus_GPa": 41.7}, "ground_state": {"method": "r²SCAN+U", "program": "dft", "energy_above_hull_meV_per_atom": 0, "band_gap_eV": 2.04, "magnetic_order": "ferromagnetic", "kind_of_order_is_decided_in_this_method": false}, "notes_on_the_results": {"notes": ["With 2% less and more volume (steps of 0.02 in ln V), and the shape and atoms relaxed, in the same magnetic order, the pressure changes by +0.89 and −0.78 GPa, which is a bulk modulus of 41.7 GPa. Each 1% of volume changes a by 0.51%, b by 0.28% and c by 0.21%, and the angles too.", "The r²SCAN+U gap changes by −67 meV when squeezed and by +68 meV when stretched, so dE/d ln V is 3.38 eV and dE/dP is −81.1 meV per GPa.", "The least direct gap changes by −65 meV when squeezed and by +66 meV when stretched, so its dE/d ln V is 3.28 eV and its dE/dP is −78.7 meV per GPa.", "The integral of the spin density's size, which is 0.69 μB per atom, changes by −0.07% when squeezed and by +0.07% when stretched, so d ln m/d ln V is 0.04. The net moment doesn't change.", "The remaining notes are on the crystal's structure and ground state.", "The magnetic order is undecided, since the lowest states are too close to rank with confidence."]}, "run_times": {"this_property": ["r²SCAN+U relaxation in a fixed cell, 7 runs (24 atoms, 120 k-points, spin-polarised): from 23 s (3 steps) to 57 s (4 steps) on 16 vCPUs (AMD EPYC), summing to 5.1 min.", "r²SCAN+U single point with band energies, 3 runs (24 atoms, 120 k-points, spin-polarised): from 29 s to 39 s (both of those: bands at 60 k-points) on 16 vCPUs (AMD EPYC), summing to 1.8 min.", "Together these used 1.8 vCPU-hours."]}}